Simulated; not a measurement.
{"formula": "Mg3Pd7P2", "space_group": "Cmmm", "property": "optical response and colour of a metal", "method": {"name": "r²SCAN", "program": "dft", "known_error": "In our tests on 21 metals, its reflectance near 633 nm missed the measured one by 4 percentage points in the median, but by 19 to 28 in copper, TiN and AuAl₂, and in an earlier test by 38 in VN."}, "notes": ["The spectrum is that of independent particles, without local fields or spin–orbit coupling. The free electrons' damping isn't calculated, but taken as 0.1 eV. The transitions between bands are smeared by 0.1 eV, and their lifetimes, which would smooth peaks and dips, are left out.", "A reflectance is a flat surface's at normal incidence, and the colour is that of its mirror reflection in daylight. They and ε are means over polarisations. The film is free-standing and has that mean ε, and the sunlight is AM1.5G. The sphere is far smaller than the wavelength, and a value for a range is a mean over photon energy.", "The lowest plasmon is taken as the first energy at which ε₁ rises through zero with an ε₂ under 2, or under 5 if that zero is sharp."], "values": {"unscreened_plasma_energy_of_free_electrons_eV": 3.86, "least_unscreened_plasma_energy_over_polarisations_eV": 3.67, "polarisation_of_plasmon_and_onset": "none, as they are those of the mean ε", "lowest_plasmon_eV": null, "interband_onset_eV": null, "reflectance_percent": {"450 nm": 56, "550 nm": 62, "633 nm": 64, "650 nm": 64}, "permittivity_at_633_nm": {"ε1": -9.2, "ε2": 19}, "interband_ε2": {"0.5 eV": 76, "0.75 eV": 59, "1 eV": 47, "1.25 eV": 32, "1.5 eV": 28, "2 eV": 18, "3 eV": 11, "5 eV": 3.9}, "plasmonic_quality_−ε1/ε2_at_633_nm": 0.48, "colour_CIELAB": {"L*": 83, "a*": 0, "b*": 5, "C*": 5}, "sunlight_absorbed_by_an_opaque_piece_percent": 35, "daylight_through_a_10_nm_film_percent": 26, "width_of_hyperbolic_range_eV": 0.0, "absorption_of_a_small_sphere_in_water_um2_per_um3": {"400 to 700 nm": 19, "700 to 1350 nm": 4.4}, "mean_interband_ε2_from_800_to_2500_nm": 46}, "structure": {"cell": {"a": 3.965, "b": 25.605, "c": 3.851}, "sites": [["Mg", "2a", 0, 0, 0], ["Mg", "4i", 0, 0.1906, 0], ["Pd", "2c", 0.5, 0, 0.5], ["Pd", "4i", 0, 0.42, 0], ["Pd", "4j", 0, 0.0809, 0.5], ["Pd", "4j", 0, 0.2834, 0.5], ["P", "4j", 0, 0.3704, 0.5]], "relaxed_in": "r²SCAN", "starting_structure": "a calculated one from the Alexandria database"}, "ground_state": {"method": "r²SCAN", "program": "dft", "energy_above_hull_meV_per_atom": 73, "magnetic_order": "none"}, "notes_on_the_results": {"notes": ["The free electrons' plasma energy is 3.86 eV (4.0 along a, 3.9 along b and 3.7 along c). The mean ε₁ first rises through zero at 5.66 eV, but with an ε₂ of 3.6 that is too damped to count as a plasmon. With such a loss a zero counts only if its width is under a fifth of its energy, and this one's width is 4.77 eV. The mean ε has no plasmon up to 24 eV.", "The mean ε₂ of the transitions between bands is already over 1 at 0.3 eV, the lowest energy that is looked at, so no onset is given.", "At 633 nm, by axis, ε is −12 + 19i along a, −3.7 + 19i along b and −12 + 20i along c. Depending on the polarisation, it reflects 67% along a, 57% along b and 67% along c, a contrast of 11 points by the unrounded values.", "Between 0.5 and 5 eV, a small sphere of it in water absorbs with its most prominent peak at 4.92 eV, where its cross-section for each volume is 102 μm² per μm³ and ε is −1.5 + 4.1i. The sphere's plasmon needs ε₁ near −3.5 and a small ε₂.", "From 7.06 eV to 7.57 eV, ε₁ is negative for one polarisation and positive for another, and that is the widest of several such stretches. But to count as hyperbolic it has to be larger in size than ε₂ in both, and no such range is 0.05 eV wide. Within that stretch it comes nearest at 7.36 eV, where ε is 0.37 + 3.1i along a, −0.30 + 3.8i along b and 0.16 + 3.3i along c."]}, "run_times": {"this_property": ["r²SCAN single point with independent-particle optics (12 atoms, 324 k-points, 179 bands, k·p interpolation between the k-points): 7.5 min on 4 vCPUs (Intel Xeon)."]}}